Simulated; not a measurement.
{"series": "recombinative desorption, as the site changes (reaction: H* + H* → H₂(g); crystal: Si; face: (001)-2×1; cover of the other sites: H; a guest atom: with one C atom in the nearest like top site that isn't bonded to the site)", "what_changes": "the site", "about": "These values are gathered from the members' own records, and the series may have further members that aren't given here. A pair of members is compared in the methods that have both. The methods disagree on it if two put it in opposite orders, each by more than any stated margin, and it's otherwise too close to tell if one is within that margin. Signs are counted likewise. A percentage is null where the mean size is within the margin. Agreement between methods doesn't show that they're right.", "quantities": [{"quantity": "the barrier from the lowest earlier minimum on the surface to the saddle, in eV", "methods_and_checks": [{"for": ["at neighbouring atoms of two dimers in one row (Si–H and Si–H)"], "about": "Plane-wave PAW DFT on slabs in the DFT code, with no zero-point terms. A learned potential proposed the structures, r²SCAN+rVV10 converged them, and any other method is a single point on those. This sort of step missed our check against measurements. Against 6 measured barriers to the desorption of H₂ from Si, Ge and diamond, and of HCl and HBr from Ge, with zero-point terms added and the lowest of our mechanisms for each, r²SCAN+rVV10 was off by 0.33 eV on average (15% of their mean size), and too high in 4. On the same structures the error was 0.34 eV (15%) in HSE06-D3(BJ), 0.43 eV (19%) in rev-vdW-DF2, 0.49 eV (21%) in RPBE. Of 8 differences over 0.3 eV between those cases, r²SCAN+rVV10 had the right sign in 8, and was off by 0.63 eV (39%) on average. Most of the references rest on desorption peaks with an assumed prefactor, and are uncertain by about 15%. The largest misses, on diamond, are each for one mechanism. RPBE has no dispersion term, so can put a state that dispersion binds, as it does a large adsorbed molecule, far too high. The methods' agreement is therefore also counted without it."}, {"for": ["at the two atoms of one dimer (Si–H and Si–H)"], "about": "Plane-wave PAW DFT on slabs in the DFT code, with no zero-point terms. A learned potential proposed the structures, r²SCAN+rVV10 converged them, and any other method is a single point on those. This sort of step missed our check against measurements. Against 6 measured barriers to the desorption of H₂ from Si, Ge and diamond, and of HCl and HBr from Ge, with zero-point terms added and the lowest of our mechanisms for each, r²SCAN+rVV10 was off by 0.33 eV on average (15% of their mean size), and too high in 4. On the same structures the error was 0.34 eV (15%) in HSE06-D3(BJ), 0.43 eV (19%) in rev-vdW-DF2, 0.49 eV (21%) in RPBE. Of 8 differences over 0.3 eV between those cases, r²SCAN+rVV10 had the right sign in 8, and was off by 0.63 eV (39%) on average. Most of the references rest on desorption peaks with an assumed prefactor, and are uncertain by about 15%. The largest misses, on diamond, are each for one mechanism. RPBE has no dispersion term, so can put a state that dispersion binds, as it does a large adsorbed molecule, far too high. The methods' agreement is therefore also counted without it. A value “on a cluster” is a hybrid's on the slab, corrected to the named method on a cluster that is cut from it, and so isn't independent of that hybrid's."}], "members": [{"member": "at neighbouring atoms of two dimers in one row (Si–H and Si–H)", "r²SCAN+rVV10": 2.34, "HSE06-D3(BJ)": 2.33, "rev-vdW-DF2": 2.09, "RPBE": 2.14, "ωB97M-V": 2.89}, {"member": "at the two atoms of one dimer (Si–H and Si–H)", "r²SCAN+rVV10": 2.66, "CCSD(T) on a cluster": 2.84, "HSE06-D3(BJ)": 2.62, "rev-vdW-DF2": 2.49, "RPBE": 2.51, "ωB97M-V on a cluster": 2.83}], "agreement": {"margin": 0.03, "all methods but RPBE and CCSD(T) on a cluster and ωB97M-V on a cluster": {"on_each_member's_sign": {"agree": 2, "disagree": 0}, "on_each_pair's_order": {"agree": 1, "disagree": 0}}, "all methods": {"on_each_member's_sign": {"agree": 2, "disagree": 0}, "on_each_pair's_order": {"agree": 1, "disagree": 0}}, "HSE06-D3(BJ) against r²SCAN+rVV10": {"on_each_member's_sign": {"agree": 2, "disagree": 0}, "on_each_pair's_order": {"agree": 1, "disagree": 0}, "mean_difference": -0.025, "mean_absolute_difference_as_percent_of_the_mean_size": 1.0, "mean_absolute_difference_in_changes_between_members_as_percent_of_their_mean_size": 9.4}, "rev-vdW-DF2 against r²SCAN+rVV10": {"on_each_member's_sign": {"agree": 2, "disagree": 0}, "on_each_pair's_order": {"agree": 1, "disagree": 0}, "mean_difference": -0.21, "mean_absolute_difference_as_percent_of_the_mean_size": 8.4, "mean_absolute_difference_in_changes_between_members_as_percent_of_their_mean_size": 25.0}, "RPBE against r²SCAN+rVV10": {"on_each_member's_sign": {"agree": 2, "disagree": 0}, "on_each_pair's_order": {"agree": 1, "disagree": 0}, "mean_difference": -0.175, "mean_absolute_difference_as_percent_of_the_mean_size": 7.0, "mean_absolute_difference_in_changes_between_members_as_percent_of_their_mean_size": 15.6}}}, {"quantity": "the largest rise on the whole way from the reactants to the products, any desorption included, in eV", "methods_and_checks": [{"for": ["at neighbouring atoms of two dimers in one row (Si–H and Si–H)"], "about": "Plane-wave PAW DFT on slabs in the DFT code, with no zero-point terms. A learned potential proposed the structures, r²SCAN+rVV10 converged them, and any other method is a single point on those. This sort of step missed our check against measurements. Against 6 measured barriers to the desorption of H₂ from Si, Ge and diamond, and of HCl and HBr from Ge, with zero-point terms added and the lowest of our mechanisms for each, r²SCAN+rVV10 was off by 0.33 eV on average (15% of their mean size), and too high in 4. On the same structures the error was 0.34 eV (15%) in HSE06-D3(BJ), 0.43 eV (19%) in rev-vdW-DF2, 0.49 eV (21%) in RPBE. Of 8 differences over 0.3 eV between those cases, r²SCAN+rVV10 had the right sign in 8, and was off by 0.63 eV (39%) on average. Most of the references rest on desorption peaks with an assumed prefactor, and are uncertain by about 15%. The largest misses, on diamond, are each for one mechanism. RPBE has no dispersion term, so can put a state that dispersion binds, as it does a large adsorbed molecule, far too high. The methods' agreement is therefore also counted without it."}, {"for": ["at the two atoms of one dimer (Si–H and Si–H)"], "about": "Plane-wave PAW DFT on slabs in the DFT code, with no zero-point terms. A learned potential proposed the structures, r²SCAN+rVV10 converged them, and any other method is a single point on those. This sort of step missed our check against measurements. Against 6 measured barriers to the desorption of H₂ from Si, Ge and diamond, and of HCl and HBr from Ge, with zero-point terms added and the lowest of our mechanisms for each, r²SCAN+rVV10 was off by 0.33 eV on average (15% of their mean size), and too high in 4. On the same structures the error was 0.34 eV (15%) in HSE06-D3(BJ), 0.43 eV (19%) in rev-vdW-DF2, 0.49 eV (21%) in RPBE. Of 8 differences over 0.3 eV between those cases, r²SCAN+rVV10 had the right sign in 8, and was off by 0.63 eV (39%) on average. Most of the references rest on desorption peaks with an assumed prefactor, and are uncertain by about 15%. The largest misses, on diamond, are each for one mechanism. RPBE has no dispersion term, so can put a state that dispersion binds, as it does a large adsorbed molecule, far too high. The methods' agreement is therefore also counted without it. A value “on a cluster” is a hybrid's on the slab, corrected to the named method on a cluster that is cut from it, and so isn't independent of that hybrid's."}], "members": [{"member": "at neighbouring atoms of two dimers in one row (Si–H and Si–H)", "r²SCAN+rVV10": 2.34, "HSE06-D3(BJ)": 2.33, "rev-vdW-DF2": 2.22, "RPBE": 2.14, "ωB97M-V": 2.89}, {"member": "at the two atoms of one dimer (Si–H and Si–H)", "r²SCAN+rVV10": 2.66, "CCSD(T) on a cluster": 2.84, "HSE06-D3(BJ)": 2.62, "rev-vdW-DF2": 2.49, "RPBE": 2.51, "ωB97M-V on a cluster": 2.83}], "agreement": {"margin": 0.03, "all methods but RPBE and CCSD(T) on a cluster and ωB97M-V on a cluster": {"on_each_member's_sign": {"agree": 2, "disagree": 0}, "on_each_pair's_order": {"agree": 1, "disagree": 0}}, "all methods": {"on_each_member's_sign": {"agree": 2, "disagree": 0}, "on_each_pair's_order": {"agree": 1, "disagree": 0}}, "HSE06-D3(BJ) against r²SCAN+rVV10": {"on_each_member's_sign": {"agree": 2, "disagree": 0}, "on_each_pair's_order": {"agree": 1, "disagree": 0}, "mean_difference": -0.025, "mean_absolute_difference_as_percent_of_the_mean_size": 1.0, "mean_absolute_difference_in_changes_between_members_as_percent_of_their_mean_size": 9.4}, "rev-vdW-DF2 against r²SCAN+rVV10": {"on_each_member's_sign": {"agree": 2, "disagree": 0}, "on_each_pair's_order": {"agree": 1, "disagree": 0}, "mean_difference": -0.145, "mean_absolute_difference_as_percent_of_the_mean_size": 5.8, "mean_absolute_difference_in_changes_between_members_as_percent_of_their_mean_size": 15.6}, "RPBE against r²SCAN+rVV10": {"on_each_member's_sign": {"agree": 2, "disagree": 0}, "on_each_pair's_order": {"agree": 1, "disagree": 0}, "mean_difference": -0.175, "mean_absolute_difference_as_percent_of_the_mean_size": 7.0, "mean_absolute_difference_in_changes_between_members_as_percent_of_their_mean_size": 15.6}}}, {"quantity": "the reaction energy, in eV", "methods_and_checks": [{"for": ["at neighbouring atoms of two dimers in one row (Si–H and Si–H)"], "about": "Plane-wave PAW DFT on slabs in the DFT code, with no zero-point terms. A learned potential proposed the structures, r²SCAN+rVV10 converged them, and any other method is a single point on those. This sort of step missed our check against measurements. Against 6 measured barriers to the desorption of H₂ from Si, Ge and diamond, and of HCl and HBr from Ge, with zero-point terms added and the lowest of our mechanisms for each, r²SCAN+rVV10 was off by 0.33 eV on average (15% of their mean size), and too high in 4. On the same structures the error was 0.34 eV (15%) in HSE06-D3(BJ), 0.43 eV (19%) in rev-vdW-DF2, 0.49 eV (21%) in RPBE. Of 8 differences over 0.3 eV between those cases, r²SCAN+rVV10 had the right sign in 8, and was off by 0.63 eV (39%) on average. Most of the references rest on desorption peaks with an assumed prefactor, and are uncertain by about 15%. The largest misses, on diamond, are each for one mechanism. RPBE has no dispersion term, so can put a state that dispersion binds, as it does a large adsorbed molecule, far too high. The methods' agreement is therefore also counted without it."}, {"for": ["at the two atoms of one dimer (Si–H and Si–H)"], "about": "Plane-wave PAW DFT on slabs in the DFT code, with no zero-point terms. A learned potential proposed the structures, r²SCAN+rVV10 converged them, and any other method is a single point on those. This sort of step missed our check against measurements. Against 6 measured barriers to the desorption of H₂ from Si, Ge and diamond, and of HCl and HBr from Ge, with zero-point terms added and the lowest of our mechanisms for each, r²SCAN+rVV10 was off by 0.33 eV on average (15% of their mean size), and too high in 4. On the same structures the error was 0.34 eV (15%) in HSE06-D3(BJ), 0.43 eV (19%) in rev-vdW-DF2, 0.49 eV (21%) in RPBE. Of 8 differences over 0.3 eV between those cases, r²SCAN+rVV10 had the right sign in 8, and was off by 0.63 eV (39%) on average. Most of the references rest on desorption peaks with an assumed prefactor, and are uncertain by about 15%. The largest misses, on diamond, are each for one mechanism. RPBE has no dispersion term, so can put a state that dispersion binds, as it does a large adsorbed molecule, far too high. The methods' agreement is therefore also counted without it. A value “on a cluster” is a hybrid's on the slab, corrected to the named method on a cluster that is cut from it, and so isn't independent of that hybrid's."}], "members": [{"member": "at neighbouring atoms of two dimers in one row (Si–H and Si–H)", "r²SCAN+rVV10": 2.28, "HSE06-D3(BJ)": 2.3, "rev-vdW-DF2": 2.22, "RPBE": 2.07, "ωB97M-V": 2.68}, {"member": "at the two atoms of one dimer (Si–H and Si–H)", "r²SCAN+rVV10": 2.18, "CCSD(T) on a cluster": 2.13, "HSE06-D3(BJ)": 2.16, "rev-vdW-DF2": 1.94, "RPBE": 1.83, "ωB97M-V on a cluster": 2.28}], "agreement": {"margin": 0.03, "all methods but RPBE and CCSD(T) on a cluster and ωB97M-V on a cluster": {"on_each_member's_sign": {"agree": 2, "disagree": 0}, "on_each_pair's_order": {"agree": 1, "disagree": 0}}, "all methods": {"on_each_member's_sign": {"agree": 2, "disagree": 0}, "on_each_pair's_order": {"agree": 1, "disagree": 0}}, "HSE06-D3(BJ) against r²SCAN+rVV10": {"on_each_member's_sign": {"agree": 2, "disagree": 0}, "on_each_pair's_order": {"agree": 1, "disagree": 0}, "mean_difference": 0.0, "mean_absolute_difference_as_percent_of_the_mean_size": 0.9, "mean_absolute_difference_in_changes_between_members_as_percent_of_their_mean_size": 40.0}, "rev-vdW-DF2 against r²SCAN+rVV10": {"on_each_member's_sign": {"agree": 2, "disagree": 0}, "on_each_pair's_order": {"agree": 1, "disagree": 0}, "mean_difference": -0.15, "mean_absolute_difference_as_percent_of_the_mean_size": 6.7, "mean_absolute_difference_in_changes_between_members_as_percent_of_their_mean_size": 180.0}, "RPBE against r²SCAN+rVV10": {"on_each_member's_sign": {"agree": 2, "disagree": 0}, "on_each_pair's_order": {"agree": 1, "disagree": 0}, "mean_difference": -0.28, "mean_absolute_difference_as_percent_of_the_mean_size": 12.6, "mean_absolute_difference_in_changes_between_members_as_percent_of_their_mean_size": 140.0}}}]}